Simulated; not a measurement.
{"formula": "C18H16", "space_group": "P2_1/c", "property": "spin–orbit splittings at the band edges", "method": {"name": "r²SCAN with spin–orbit coupling", "program": "dft", "known_error": "In our tests on 11 semiconductors with no atom heavier than tellurium, r²SCAN's split-off energies were typically 5% under the measured ones (in Carrier and Wei, arXiv:cond-mat/0403409), while its gaps are usually too narrow, and its spin splittings have had only one test against measurement (Sakano et al., arXiv:1205.3005)."}, "notes": ["The bands, and so the gap, were made self-consistent with spin–orbit coupling, with no atom moved.", "The crystal has an inversion, which with time reversal keeps every level twofold, so no band's spins are split.", "Coordinates of k are in the reciprocal axes of the conventional cell."], "caution": "The crystal's structure or ground state is in some doubt; see the notes after the results.", "structure": {"cell": {"a": 14.135, "b": 7.121, "c": 6.183, "beta": 95.5}, "sites": [["C", "4e", 0.0138, 0.0214, 0.1056], ["C", "4e", 0.104, 0.5276, 0.7138], ["C", "4e", 0.132, 0.0231, 0.4216], ["C", "4e", 0.2258, -0.0003, 0.5347], ["C", "4e", 0.2451, 0.0794, 0.7423], ["C", "4e", 0.3009, 0.5892, 0.9411], ["C", "4e", 0.3362, 0.0791, 0.8485], ["C", "4e", 0.3915, 0.5908, 0.0482], ["C", "4e", 0.4101, 0.504, 0.2499], ["H", "4e", 0.0345, 0.6018, 0.3029], ["H", "4e", 0.0815, 0.1008, 0.5097], ["H", "4e", 0.1523, 0.604, 0.6187], ["H", "4e", 0.1876, 0.1469, 0.817], ["H", "4e", 0.2888, 0.6554, 0.783], ["H", "4e", 0.3491, 0.1451, 1.0068], ["H", "4e", 0.4486, 0.6589, 0.9733], ["H", "4e", 0.4821, 0.5027, 0.3283]], "relaxed_in": "r²SCAN+rVV10", "starting_structure": "a measured one from the Crystallography Open Database"}, "values": {"r²SCAN_gap_without_the_coupling_eV": 1.8, "r²SCAN_gap_with_the_coupling_eV": 1.8, "valence_top_at": "near k = (0.33, 0, 0.08)", "conduction_bottom_at": "near k = (0.46, 0, −0.31)", "valence_spin_splitting_meV": 0, "valence_spin_splitting_coefficient_α_eV_Å": 0, "conduction_spin_splitting_meV": 0, "conduction_spin_splitting_coefficient_α_eV_Å": 0}, "ground_state": {"method": "r²SCAN+rVV10", "program": "dft", "energy_above_hull_meV_per_atom": 165, "magnetic_order": "none"}, "notes_on_the_results": {"notes": ["Without the coupling, neither edge is a threefold level that lies clear of the other bands, so no split-off energy is given.", "The remaining notes are on the crystal's structure and ground state.", "In our tests on crystals of molecules, so narrow a gap in r²SCAN+rVV10 was typically 25 to 40% narrower than HSE06's, which may itself be too narrow."]}, "run_times": {"this_property": ["r²SCAN single point, 2 runs (68 atoms): 11 s (18 k-points) and 23 s (72 k-points) on 16 vCPUs (Intel Xeon).", "r²SCAN single point with band energies, 3 runs (68 atoms, 18 k-points): from 9 s (bands at 20 k-points) to 26 s (bands at 56 k-points) on 16 vCPUs (Intel Xeon), summing to 45 s.", "r²SCAN+SOC single point with band energies (68 atoms, 18 k-points, with a search for the band edges over many further k-points): 43 s on 16 vCPUs (Intel Xeon).", "Together these used 33 vCPU-minutes."]}}